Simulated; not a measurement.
{"fragment": "MoO2F2", "formula": "MoO2F2", "covered_by": "C2H5*, 4 in the cell, or 3.6 a nm²", "face": "Mo(110)", "about": "Part of a network of reactions for the thermal atomic layer deposition of Mo on itself. The slab was cut from the crystal at rev-vdW-DF2's lattice (a = 3.149 Å), and is 6.7 Å thick, with its lowest 50% of atoms held. In rev-vdW-DF2's tests of this slab with Cl, CO and an adatom, a finer k-mesh than the energies' moved an energy of adsorption by up to 0.03 eV (1.5%), a wider cell (where the site was the same) by 0.02 eV (0.8%), and more held layers by 0.02 eV (0.9%), where the percentages are of those energies' mean size. ", "method": "Plane-wave PAW DFT in our DFT code. rev-vdW-DF2 made the structures and vibrations, from starts that learned potentials proposed, and r²SCAN+rVV10, optB88-vdW and RPBE are single points on those structures. optB88-vdW is close kin to rev-vdW-DF2, so their agreement shows little. RPBE has no dispersion, so it binds large fragments too weakly, to the slab and to each other. A star marks what is adsorbed. Energies are electronic, with no zero-point energy unless they say so. PET-MAD ran with D3 dispersion. The slab is Mo64, with its lowest 32 atoms held, in a cell of 1.12 nm² by 22.5 Å, with a dipole correction. Its k-mesh is 2×2 shifted for structures and 3×3 for energies, which are extrapolated from a Gaussian smearing of 0.2 eV. Each energy had a search for lower electronic states. rev-vdW-DF2's also tested for a magnet, and the other methods have spin only where it found one. In a bond or a structure the slab's atoms are marked (s) and the layer's (l), and z is from the slab's highest atom under the layer alone. Atoms count as bonded within 1.22 times the sum of their covalent radii plus 0.1 Å, and hollows of different stacking aren't told apart. Wavenumbers are with the slab held still, so by the reduced mass the stretch of a bond to one of its atoms is too low, by up to about half where that atom is much the lighter. The layer is held still too, so the stretch of a heavy atom's bond to one of its light atoms can be several times too low. The layer's copies are spectators, and whatever the equation names is added to them. Every structure has that same count, which stay whole on the slab but are arranged anew, and its energy is taken against the layer alone, as its own search arranged it, which needn't be the lowest way. What is added can squeeze the spectators into the rest of a small cell, which can cost more than on a wide face at this coverage. Only a metal atom that is added, bare or in a complex, may bond to spectators, and not if one of its ligands is their like. Any other bond to one counts as another species, and so as another step. Whether such a layer would form, or last at a process's temperature, isn't tested here.", "the_layer_alone_in_rev-vdW-DF2": {"copies_by_their_bonds": {"C to 1 Mo; C to 3 Mo; H to 1 Mo (×3)": 4}}, "known_errors": ["Against 9 binding energies of H, O and small molecules on Ru, Rh and Ir, derived from measurements, the mean absolute error was 0.33 eV (29% of the mean size) in rev-vdW-DF2, 0.49 (43%) in r²SCAN+rVV10, 0.33 (29%) in optB88-vdW and 0.29 (25%) in RPBE. In rev-vdW-DF2, all of them were too strong. RPBE's error is mostly that of NH₃ and two alkanes, which it binds too weakly or not at all. In rev-vdW-DF2, 7 differences between them of over 0.2 eV (0.61 on average) were 25% off, and 100% had the right sign. So rev-vdW-DF2 missed our pass mark (0.2 eV and 25%, with differences under 50% off and 85% right in sign). Trends between faces are barely tested. No measured case had a halogen, a precursor or a large ligand, or was on Mo or a compound.", "In all 26 whole reactions that were checked against tabulated enthalpies (of metal halides, carbonyls and RuO₄), all four methods put the way from the gaseous precursor to the film too far uphill, by a mean 1.6 to 1.9 eV a molecule (47% to 57% of the mean size). Their spread doesn't show this error, and how it's shared among the steps is unknown.", "That check is of clean faces. Among spectators only two values were checked, water's binding among O on Ru and CO's barrier to burning among O on Rh (with 0.44 of a layer, against the measured 0.5), and the mean absolute error was 0.18 eV (20% of the mean size) in rev-vdW-DF2, 0.33 (37%) in r²SCAN+rVV10, 0.18 (21%) in optB88-vdW and 0.27 (30%) in RPBE. These are too few for a pass.", "A lower arrangement may exist. A fragment that is no step's reactant has seldom had such a start.", "Of 161 random states and tops on covered faces, a search twice as long from another seed found one lower by over 0.1 eV for 29 (18%), by 1.12 eV at most, and only a higher one for 25. It found one for 1 of the 2 that had none.", "In 14 random cases with no spin in the narrower cells, VASP's r²SCAN+rVV10 gave the saddles' heights over their two ends within 0.008 eV of this program's on average (1.0% of their mean size), and 0.04 eV at worst."], "search": "The learned potential PET-MAD relaxed 56 starts, and then 32 changes to the lowest. The starts brought the free molecule down onto the layer or into a hole in it, or took its poses from the clean face, so a lower form may lie behind a barrier. Some were set aside, as it broke up (1 start). Another learned potential relaxed the lowest again. DFT relaxed 5 of the proposed structures.", "reaction": "MoO2F2(g) → MoO2F2*", "its_energy_eV": {"covered": {"rev-vdW-DF2": -3.91, "r²SCAN+rVV10": -4.45, "optB88-vdW": -4.04, "RPBE": -2.04, "range": "2.41 eV, 67% of their mean size (0.54 eV without RPBE)", "signs": "agree"}, "clean": {"rev-vdW-DF2": -4.05, "r²SCAN+rVV10": -4.54, "optB88-vdW": -4.08, "RPBE": -2.51}}, "rise_from_the_clean_face_eV": {"rev-vdW-DF2": 0.14, "r²SCAN+rVV10": 0.09, "optB88-vdW": 0.04, "RPBE": 0.46, "range": "0.42 eV, 230% of their mean size (0.10 eV without RPBE)", "signs": "agree"}, "entrance": "PET-MAD pressed the molecule through the layer onto the slab and lifted it off in several ways, and DFT relaxed only the highest point of the lowest one or two, with the height of its centre held and springs that keep its bonds from stretching far, which can raise it. A point whose layer then moved by over 0.8 Å is passed over, so the easiest way in may be lower. It lay 5.0 Å from the slab, and at -0.36 eV against the free molecule in rev-vdW-DF2. So no clear barrier over the gas was seen, but the potential may hide one further in.", "in_rev-vdW-DF2": {"bonded": "Mo to 4 Mo; O to 2 Mo (×2)", "bonded_on_the_clean_face": "Mo to 4 Mo; O to 3 Mo (×2)", "bonds_to_the_slab_Å": {"Mo1–Mo(s)": [2.45, 2.81, 3.07, 3.1], "O4–Mo(s)": [2.07, 2.17], "O5–Mo(s)": [2.05, 2.17]}, "own_bonds_Å": {"Mo1–F2": 1.93, "Mo1–F3": 1.94, "Mo1–O4": 1.98, "Mo1–O5": 1.99}, "bader_charge_e": -1.91, "bader_charges_e": {"Mo1": 1.61, "F2": -0.68, "F3": -0.68, "O4": -1.08, "O5": -1.08}, "work_function_eV": {"the_layer_alone": 3.19, "with_it": 4.01}, "wavenumbers_cm-1": "71 90 122 143 158 205 253 298 307 383 428 500 540 542 556", "to_the_nearest_spectators_Å": ["F2–H(l) 2.35", "O5–H(l) 2.46", "O4–H(l) 2.74"], "structure_Å": "Mo1 0.00 0.00 2.00; F2 1.56 -0.06 3.15; F3 -0.59 1.49 3.09; O4 -1.90 -0.34 1.58; O5 0.30 -1.92 1.58; Mo(s) -2.15 0.94 -0.03; Mo(s) -1.13 -1.59 -0.02; Mo(s) 0.68 0.96 -0.14; Mo(s) 1.59 -1.69 0.00; H(l) 3.59 0.54 2.14; H(l) 0.16 -4.32 2.09; H(l) -3.97 -2.09 1.98"}, "doubts": ["Some of these results are doubtful; see the notes after them."], "notes_on_the_results": {"doubts": ["On PET-MAD 37 of 112 starts of MoO2F2* on the clean face broke up, so it may split as it lands. Its state is only the lowest that stayed whole."]}, "run_times": ["a search for a fragment's layers with the learned potential PET-MAD (141 atoms): 2,968 s on 16 vCPUs (AMD EPYC).", "anneals by molecular dynamics, and relaxations with a learned potential, and not DFT (92 atoms): 131 s on one shared H100.", "relaxations with a learned potential, and not DFT, 2 runs (92 to 97 atoms): 2 s each on one shared H100.", "rev-vdW-DF2 relaxation of a slab in our DFT code, 9 runs (92 to 97 atoms): 65 to 429 s each on 16 vCPUs (AMD EPYC, Intel Xeon).", "rev-vdW-DF2 single point on a slab in our DFT code, with a search for lower electronic states, 8 runs (92 to 97 atoms): 44 to 1,581 s each on 16 vCPUs (AMD EPYC, Intel Xeon).", "a search for a fragment's poses with the learned potential PET-MAD (69 atoms): 888 s on 16 vCPUs (AMD EPYC).", "a search for a fragment's poses among spectators with the learned potential PET-MAD (97 atoms): 1,121 s on 16 vCPUs (Intel Xeon).", "r²SCAN+rVV10 single point on a slab in our DFT code, with a search for lower electronic states, 4 runs (92 to 97 atoms): 169 to 746 s each on 16 vCPUs (AMD EPYC, Intel Xeon).", "optB88-vdW single point on a slab in our DFT code, with a search for lower electronic states, 4 runs (92 to 97 atoms): 44 to 359 s each on 16 vCPUs (AMD EPYC, Intel Xeon).", "RPBE single point on a slab in our DFT code, with a search for lower electronic states, 4 runs (92 to 97 atoms): 47 to 276 s each on 16 vCPUs (AMD EPYC, Intel Xeon).", "rev-vdW-DF2 force constants of an adsorbate by finite differences in our DFT code (97 atoms): 439 s on 16 vCPUs (Intel Xeon).", "rev-vdW-DF2 relaxation with a molecule's height held in our DFT code, with the learned potential PET-MAD choosing the steps, 2 runs (97 atoms): 253 to 930 s each on 16 vCPUs (AMD EPYC, Intel Xeon)."]}